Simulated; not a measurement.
{"formula": "TiVO3", "space_group": "R3c", "property": "surface energy and band edges", "of": {"face": "(0 1 -1 2)", "terminations": ["O, with Ti at 0.35 Å beneath it as cut", "O, with V at 0.46 Å beneath it as cut"]}, "method": {"name": "r²SCAN+U (U = 1.4 eV on Ti and 1 eV on V) on a slab, with HSE06 for the band edges that are marked so", "program": "dft"}, "notes": ["The cut breaks 7.2 Ti–O (1.90 Å) and 7.2 V–O (2.07 Å) bonds per nm², for the two new faces together.", "The slab's two sides differ, so its energy and stress are their means, and any pair of numbers is in the order of the terminations.", "With a U, the d or f electrons at a face may have several states, and no other was sought.", "The slab is bare and stoichiometric. A learned potential (PET-OMat) chose its cut and starting positions, from which r²SCAN+U relaxed it, with its middle held.", "The remaining notes are on the crystal's structure and ground state.", "In our tests on oxides, the gap in r²SCAN with a U missed measured ones by 0.5 eV on average, and was about as often too wide as too narrow.", "r²SCAN+U can choose the wrong magnetic order, or give one to a crystal that really has none."], "caution": "Some of these results are doubtful; see the notes after them.", "values": {"mean_surface_energy_J_per_m2": null, "ionisation_energy_eV": null, "electron_affinity_eV": null}, "structure": {"cell": {"a": 5.079, "c": 13.973}, "sites": [["Ti", "6a", 0, 0, 0], ["V", "6a", 0, 0, 0.2003], ["O", "18b", 0.0122, 0.3689, 0.2685]], "relaxed_in": "r²SCAN+U (U = 1.4 eV on Ti and 1 eV on V)", "starting_structure": "a calculated one from the Materials Project", "slab": {"atoms": 50, "thickness_A": 18.6, "surface_cell": {"a": 5.08, "b": 5.5, "gamma": 90.0}}}, "ground_state": {"method": "r²SCAN+U", "program": "dft", "energy_above_hull_meV_per_atom": 16, "magnetic_order": "antiferromagnetic"}, "notes_on_the_results": {"notes": ["The slab, or the cell that it's set against, may not have kept the crystal's state of spins and orbitals, since the slab has under a quarter of that cell's gap. So its figures are unreliable, and none is given as a value.", "The remaining notes are on the crystal's structure and ground state.", "The crystal lies 16 meV per atom above another structure of this formula, one from the Materials Project in space group R-3."], "on_the_method": {"known_error": "None applies, since it gives no value."}}, "run_times": {"this_property": ["The learned potential PET-OMat, first guess at the structure, which DFT may not use (10 atoms): 9 s on 4 vCPUs (AMD EPYC).", "The learned potential PET-OMat, screening and relaxations of candidate slabs, 3 runs (at most 96 atoms): from 64 s (1 face) to 4.8 min (13 faces) on 16 vCPUs, summing to 7.2 min.", "r²SCAN+U single point, 24 runs (spin-polarised): from 32 s (30 atoms, 16 k-points, cell with vacuum) to 27 min (100 atoms, 60 k-points, cell with vacuum) on 16 vCPUs (AMD EPYC), summing to 1.9 h.", "r²SCAN+U single point, 4 runs (spin-polarised): from 58 s (10 atoms, 288 k-points) to 71 s (10 atoms, 360 k-points) on 4 vCPUs (AMD EPYC), summing to 4.3 min.", "r²SCAN+U relaxation in a fixed cell, 11 runs (spin-polarised, cell with vacuum): from 32 s (30 atoms, 25 k-points, 6 steps) to 7.9 min (50 atoms, 56 k-points, 8 steps) on 16 vCPUs (AMD EPYC), summing to 36 min.", "r²SCAN+U single point with band energies, 2 runs (spin-polarised, cell with vacuum): 7.2 min (50 atoms, 110 k-points, bands at 38 k-points) and 10 min (100 atoms, 24 k-points, bands at 22 k-points) on 16 vCPUs (AMD EPYC).", "r²SCAN+U single point with band energies, 2 runs (10 atoms, bands at 1 k-point, spin-polarised): 10 s (4×4×4 k-mesh) and 20 s (6×6×6 k-mesh) on 4 vCPUs (AMD EPYC).", "HSE06 single point with band energies (10 atoms, 4×4×4 k-mesh, bands at 3 k-points, spin-polarised): 31 s on 16 vCPUs (AMD EPYC).", "PBEsol+U single point (10 atoms, 3×3×3 k-mesh, spin-polarised): 5 s on 4 vCPUs (AMD EPYC).", "HSE06 single point, 4 runs (spin-polarised): from 16 s (10 atoms, 4×4×4 k-mesh) to 3.8 min (30 atoms, 16 k-points, cell with vacuum) on 16 vCPUs (AMD EPYC), summing to 11 min.", "HSE06 single point (60 atoms, 6 k-points, spin-polarised, cell with vacuum): 2.7 h on 16 vCPUs (AMD EPYC).", "Together these used 92 vCPU-hours.", "These runs were for 4 cuts of its faces together."]}}